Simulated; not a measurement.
{"material": "WSSe (Se–W–S from the bottom) on WSSe (S–W–Se from the bottom), parallel, at −4% biaxial strain", "series": ["WSSe (Se–W–S from the bottom) on WSSe (S–W–Se from the bottom), parallel: the biaxial strain changes"], "method": "Plane-wave PAW DFT in VASP, with static nuclei and a dipole correction, for a free-standing stack. It's relaxed in r²SCAN+rVV10 at 380 eV and 12×12 k-points, and again in each of rev-vdW-DF2, optB86b-vdW and LDA, on that method's own lattice. The lattice is the lone layer's, with the stated strain (positive is tensile). HSE06-D3(BJ) gives single points on the r²SCAN+rVV10 structures, at 350 eV and 9×9 k-points. Levels are generalised Kohn–Sham ones, on the mesh and the lines of symmetry, or for HSE06 on its mesh and at the main method's edges and valleys. Spin–orbit coupling is left out unless it's named, and starts with spin were tried in r²SCAN+rVV10. Each layer's type of structure is assumed, and it may never have been made in that form. The whole upper layer is shifted along the cell's long diagonal, and at each shift only its mean place in the plane is held. Each stacking keeps its symmetry, which in the hollows is threefold. Barriers and stresses are read from a Fourier series through those energies and slopes. Real bilayers switch by moving their walls, so the barrier gives no coercive field. The FFT grids are set by hand, so that compared runs share them, and VASP warns wherever one is under its accurate size.", "definitions": "In the eclipsed stacking the facing anions lie over each other, and the hollow ones are a third and two thirds of the cell's long diagonal from it. A stacking's letters are its planes' sites from the bottom, with capitals for the anions and a space between layers. Two layers are parallel if the sites run the same way from the first plane of each to its second. The binding energy is against the layers alone on the same lattice, per area of one interface, and a spacing is between the facing planes of atoms. The potential's step is the electrostatic potential in the vacuum above less that below, and so is positive where the dipole points up. An electron's vacuum level is that much higher below than above. The polarisation is the dipole per area, which is ε₀ times the step. The moved electrons are those that cross the middle of a gap as the layers are put together.", "known_errors": ["Against measurements, r²SCAN+rVV10's mean absolute error, as a share of their mean, is 16% for the steps of BN's and four dichalcogenides' parallel stacks of 2 to 6 layers (chiefly Wang et al., arXiv:2108.07659, and Cao et al., arXiv:2407.20303; 14 values, mostly too low; 18% in changes between like cases, with 13 of 16 the right way; mark met); 2.8% for a BN bilayer's steps up to 1.7 GPa (arXiv:2609.30491; 5 values, mostly too high; 13% in changes between like cases, with 10 of 10 the right way; mark met); 6% for the splittings at K between the layers of WSe₂ (2 values; 36% in changes between like cases, with 1 of 1 the right way; mark met); 7% for bilayers' shear modes (10 values, mostly too low; 29% in changes between like cases, with 4 of 4 the right way; mark met); 6% for their breathing modes (7 values, mostly too low; 48% in changes between like cases, with 5 of 5 the right way; mark met); 51% for a shear wall's width in WS₂ (Weston et al., arXiv:1911.12664, who don't define it; 1 value, too high; mark missed); 0.3% for hexagonal layers' lattice constants, against their bulk crystals' (11 values, mostly too high; 2.2% in changes between like cases, with 53 of 53 the right way; mark met); 1.6% for the distances between layers' middles, against their bulk crystals' (13 values, mostly too high; 3.4% in changes between like cases, with 67 of 67 the right way; mark met). The marks are our own, and were set beforehand.", "Barriers and binding energies weren't checked against measurements. In an early sample of these bilayers, the bridge's energy differs from the RPA's by 6% (40 cases, and 30% at worst) in r²SCAN+rVV10, and by 77% (40 cases, mostly above, and 124% at worst) in HSE06-D3(BJ). Neither the RPA nor HSE06-D3(BJ) has its own spacings, on which that energy depends steeply.", "The LDA has no long-range dispersion. Its binding energies in an early sample of bilayers differ from r²SCAN+rVV10's by 34% (144 cases, mostly below, and 50% at worst).", "In an early sample, Quantum ESPRESSO differs from VASP by 7% (47 cases, mostly below, and at worst −9.9 against +1.9 mV) in the step, and 11% (56 cases, mostly below, and 18% at worst) in the bridge's energy. Each such percentage is the sum of the differences' sizes over the sum of the values'. A later case can differ by more than the sample's worst.", "A Janus layer's own step differs between the codes through Quantum ESPRESSO's potentials, which were made for PBE. In one MoSSe layer its step is 11% under VASP's with PseudoDojo's and 5% over with SG15's, while harder potentials move VASP's by under 2%.", "Band edges and gaps weren't checked against measurements. These methods' gaps, HSE06's included, are usually under a free layer's quasiparticle gap."], "layers_from_the_bottom": [{"layer": "WSSe (S–W–Se from the bottom)", "structure": "trigonal prismatic (H)", "r²SCAN+rVV10": {"own_lattice_constant_A": 3.237, "strain_percent": -4.0, "size_of_its_own_step_V": 0.756}}, {"layer": "WSSe (Se–W–S from the bottom)", "structure": "trigonal prismatic (H)", "r²SCAN+rVV10": {"own_lattice_constant_A": 3.237, "strain_percent": -4.0, "size_of_its_own_step_V": 0.756}}], "symmetry": "The two hollow stackings are each other's mirror images, with the same energy and opposite dipoles. So only the first is listed, and the bridge and the eclipsed stacking have no vertical dipole.", "lattice_constant_A": {"r²SCAN+rVV10": 3.107, "rev-vdW-DF2": 3.104, "optB86b-vdW": 3.102, "LDA": 3.063}, "binding_energy_in_the_lower_hollow_meV_per_A2": {"r²SCAN+rVV10": 22.7, "LDA": 11.73}, "stackings": {"first hollow": {"sites": "AbA BcB", "spacing_A": {"r²SCAN+rVV10": 3.384, "rev-vdW-DF2": 3.287, "optB86b-vdW": 3.303, "LDA": 3.211}, "potential's_step_mV": {"r²SCAN+rVV10": -21.6, "rev-vdW-DF2": -22.7, "optB86b-vdW": -20.6, "LDA": -27.1, "HSE06-D3(BJ)": -20.3}, "upward_force_left_on_the_upper_layer_eV_per_A_per_cell": {"HSE06-D3(BJ)": -0.171}, "electrons_moved_up_1e12_per_cm2": {"r²SCAN+rVV10": [0.58]}, "rise_of_the_mean_potential_at_the_atoms_between_the_layers_mV": {"r²SCAN+rVV10": -19.6, "rev-vdW-DF2": -19.8, "rev-vdW-DF2 with spin–orbit coupling": -19.5, "optB86b-vdW": -17.9, "LDA": -23.2, "HSE06": -18.6}, "shear_mode_of_rigid_layers_per_cm": {"r²SCAN+rVV10": 13.3, "optB86b-vdW": 14.1, "LDA": 15.4}, "breathing_mode_of_rigid_layers_per_cm": {"r²SCAN+rVV10": 25.8, "rev-vdW-DF2": 26.6, "optB86b-vdW": 26.1, "LDA": 25.3}, "gap_eV": {"r²SCAN+rVV10": 1.565, "rev-vdW-DF2": 1.323, "rev-vdW-DF2 with spin–orbit coupling": 1.053, "optB86b-vdW": 1.333, "LDA": 1.314, "HSE06": 1.947}, "valence_and_conduction_edges_against_the_vacuum_above_eV": {"r²SCAN+rVV10": [-5.902, -4.338], "rev-vdW-DF2": [-5.898, -4.575], "rev-vdW-DF2 with spin–orbit coupling": [-5.711, -4.658], "optB86b-vdW": [-5.848, -4.516], "LDA": [-5.924, -4.61], "HSE06": [-6.082, -4.135]}, "their_places": {"r²SCAN+rVV10": ["K, with 1% and 99% on the layers from the bottom", "0.53 of the way from Γ to K, with 54% and 46% on the layers from the bottom"], "rev-vdW-DF2 with spin–orbit coupling": ["K, with 2% and 98% on the layers from the bottom", "0.56 of the way from Γ to K, with 54% and 46% on the layers from the bottom"], "HSE06": ["K, with 1% and 99% on the layers from the bottom", "0.53 of the way from Γ to K, with 54% and 46% on the layers from the bottom"]}, "splitting_of_the_top_two_filled_levels_at_K_meV": {"r²SCAN+rVV10": 29.0, "rev-vdW-DF2": 32.0, "rev-vdW-DF2 with spin–orbit coupling": 35.0, "optB86b-vdW": 29.0, "LDA": 39.0, "HSE06": 28.0}}, "bridge": {"sites": "midway between the hollows", "energy_over_the_first_hollow_meV_per_cell": {"r²SCAN+rVV10": 10.54, "LDA": 12.91, "HSE06-D3(BJ)": 22.66}, "spacing_A": {"r²SCAN+rVV10": 3.467, "LDA": 3.331}, "upward_force_left_on_the_upper_layer_eV_per_A_per_cell": {"HSE06-D3(BJ)": -0.161}}, "eclipsed": {"sites": "AbA AbA", "energy_over_the_first_hollow_meV_per_cell": {"r²SCAN+rVV10": 54.55, "LDA": 51.22, "HSE06-D3(BJ)": 115.77}, "spacing_A": {"r²SCAN+rVV10": 3.869, "rev-vdW-DF2": 3.79, "optB86b-vdW": 3.797, "LDA": 3.827}, "upward_force_left_on_the_upper_layer_eV_per_A_per_cell": {"HSE06-D3(BJ)": -0.136}}}, "sliding_between_the_hollows": {"change_in_the_step_from_the_first_to_the_second_mV": {"r²SCAN+rVV10": 43.3, "rev-vdW-DF2": 45.3, "optB86b-vdW": 41.3, "LDA": 54.2, "HSE06-D3(BJ)": 40.6}, "half_the_change_in_polarisation_pC_per_m": {"r²SCAN+rVV10": 0.192, "rev-vdW-DF2": 0.201, "optB86b-vdW": 0.183, "LDA": 0.24, "HSE06-D3(BJ)": 0.18}, "methods_agree_on_that_change's_sign": "yes", "barrier_from_the_lower_hollow_meV_per_cell": {"r²SCAN+rVV10": 10.54, "LDA": 12.91}, "barrier_from_the_lower_hollow_meV_per_A2": {"r²SCAN+rVV10": 1.26, "LDA": 1.589}, "largest_shear_stress_out_of_the_lower_hollow_MPa": {"r²SCAN+rVV10": 353.0, "LDA": 457.0}}, "lone_wall_between_opposite_domains": {"model": "These are worked out from each method's sliding curve and the layer's stiffness, by the continuum Frenkel–Kontorova model of two flat sheets that share the strain, and not from a cell with a wall in it. A shear wall runs along the slip, and a tensile one across it. The width is the slip over its steepest gradient.", "layer's_C11_and_C12_N_per_m": {"r²SCAN+rVV10": [196.0, 38.0], "rev-vdW-DF2": [187.7, 34.6], "optB86b-vdW": [188.8, 34.9], "LDA": [199.5, 35.3]}, "shear_wall's_energy_eV_per_nm": {"r²SCAN+rVV10": 0.939, "optB86b-vdW": 0.972, "LDA": 1.072}, "shear_wall's_width_nm": {"r²SCAN+rVV10": 5.61, "optB86b-vdW": 5.29, "LDA": 5.02}, "tensile_wall's_energy_eV_per_nm": {"r²SCAN+rVV10": 1.48, "optB86b-vdW": 1.522, "LDA": 1.671}, "tensile_wall's_width_nm": {"r²SCAN+rVV10": 8.84, "optB86b-vdW": 8.29, "LDA": 7.83}}, "r²SCAN+rVV10_along_the_long_diagonal": {"shift_from_the_eclipsed_stacking_A": [0.0, 0.897, 1.794, 2.242, 2.691], "energy_meV_per_cell": [54.55, 32.66, 0.0, 5.91, 10.54], "spacing_A": [3.869, 3.65, 3.384, 3.432, 3.467], "potential's_step_mV": [0.0, -3.6, -21.6, -13.8, 0.0]}, "r²SCAN+rVV10_structure_in_the_first_hollow": {"cell_A": [[2.6909, -1.5536, 0.0], [2.6909, 1.5536, 0.0], [0.0, 0.0, 24.0]], "fractional_positions": {"S": "0.0000 0.0000 0.2907; 0.3333 0.3333 0.7093", "W": "0.3333 0.3333 0.3565; 0.6667 0.6667 0.6435", "Se": "0.0000 0.0000 0.4295; 0.3333 0.3333 0.5705"}}, "run_times": ["r²SCAN+rVV10 relaxation in VASP, 8 runs (3 to 6 atoms): 45 to 278 s each on 8 vCPUs (AMD EPYC).", "r²SCAN+rVV10 relaxation in VASP, 4 runs (6 atoms): 218 to 388 s each on 16 vCPUs (AMD EPYC).", "r²SCAN+rVV10 single point and bands in VASP (6 atoms): 167 s on 16 vCPUs (AMD EPYC).", "r²SCAN+rVV10 single points in VASP (6 atoms): 291 s on 8 vCPUs (AMD EPYC).", "rev-vdW-DF2 relaxation in VASP, 10 runs (3 to 6 atoms): 26 to 183 s each on 8 vCPUs (AMD EPYC, Intel Xeon).", "rev-vdW-DF2 single point and bands in VASP (6 atoms): 123 s on 8 vCPUs (AMD EPYC).", "rev-vdW-DF2 single point and bands with spin–orbit coupling in VASP (6 atoms): 332 s on 16 vCPUs (AMD EPYC).", "rev-vdW-DF2 single points in VASP (6 atoms): 237 s on 8 vCPUs (AMD EPYC).", "optB86b-vdW relaxation in VASP, 10 runs (3 to 6 atoms): 35 to 309 s each on 8 vCPUs (AMD EPYC, Intel Xeon).", "optB86b-vdW single point and bands in VASP (6 atoms): 111 s on 8 vCPUs (AMD EPYC).", "optB86b-vdW single points in VASP (6 atoms): 225 s on 8 vCPUs (AMD EPYC).", "LDA relaxation in VASP, 10 runs (3 to 6 atoms): 15 to 265 s each on 8 vCPUs (AMD EPYC, Intel Xeon).", "LDA single point and bands in VASP (6 atoms): 283 s on 8 vCPUs (Intel Xeon).", "LDA single points in VASP (6 atoms): 183 s on 8 vCPUs (AMD EPYC).", "HSE06-D3(BJ) single point in VASP, 3 runs (6 atoms): 462 to 1,367 s each on 32 vCPUs (AMD EPYC, Intel Xeon).", "r²SCAN+rVV10 single points with spin in VASP (6 atoms): 264 s on 8 vCPUs (AMD EPYC).", "r²SCAN+rVV10 single points of the layers, together and alone, in VASP (6 atoms): 130 s on 8 vCPUs (AMD EPYC)."]}